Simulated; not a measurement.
{"formula": "Sr3Fe2TiO9", "space_group": "P-3m1", "property": "orbital make-up of the electronic states", "method": {"name": "r²SCAN+U (U = 2.5 eV on Fe and 1.4 eV on Ti), with Löwdin's projections of the states", "program": "our DFT code", "known_error": "In our tests on eleven compounds of Cr to Ni, VASP's U, which acts on other orbitals than our DFT code's, gave the d states 1 to 9 points more of the valence edge, in one made the lowest empty state another band's, and moved the d states' centre up by up to 0.4 eV and the anion's p down by up to 0.6 in the five where those were compared, while another choice of orbitals often changes a share by 10 to 60% of itself."}, "notes": ["Our DFT code projects the states on free atoms' orbitals, made orthogonal by Löwdin's method, and our own script averages over energy, so counts and shares are approximate.", "A shell's centre is the mean energy of the middle 80% of its filled states, over all its element's atoms, and its marks are the means around their 10% and 90% points. Its count includes its share of the bonds, so a formally empty shell has one too.", "What a shell has below the lowest energy that is counted, as in the 2s bands of N, O and F, is left out, so its count can be short.", "Energies are from the Fermi level, and states are counted down to −12 eV. A shell may have gaps between its marks, so its centre is a mean and needn't be a level. Weight in a distant band can pull a mark far out, and the centre too.", "The U lowers the filled states of the shell that it acts on and raises the empty ones, so these figures depend on its size.", "Densities of states are of both spins, and are converged to about 5%, except beside narrow peaks and in dips. Those at the Fermi level are averaged over about 0.1 eV, so beside a steep edge they take in its tail.", "The rest of the states lies in shells that aren't named, such as most elements' outer s, or in no orbital, as between the atoms. Most metals' empty p shells aren't projected on, so their neighbours' counts and shares take in part of that weight.", "The empty d shell of Sr is projected on for the shares, and not for the counts.", "The d shell of Sr is wide enough to take in part of the neighbours' states, so its weight at the Fermi level can be too high.", "The remaining notes are on the crystal's structure and ground state.", "r²SCAN+U can choose the wrong magnetic order, or give one to a crystal that really has none."], "caution": "The crystal's structure or ground state is in some doubt; see the notes after the results.", "values": {"filled_shells": {"Fe 3d": {"electrons_per_atom": 5.6, "centre_eV": -5.85, "lower_mark_eV": -7.0, "upper_mark_eV": -2.1}, "Ti 3d": {"electrons_per_atom": 2.0, "centre_eV": -3.4, "lower_mark_eV": -5.0, "upper_mark_eV": -1.6}, "O 2p": {"electrons_per_atom": 5.1, "centre_eV": -2.42, "lower_mark_eV": -5.0, "upper_mark_eV": -0.7}}, "states_at_the_fermi_level_per_eV_per_atom": 0.073, "mean_states_per_eV_per_atom_in_ranges_from_the_fermi_level": {"−1.5 to 0 eV": 0.76, "−0.3 to 0 eV": 0.33, "0 to 0.3 eV": 0.033, "0 to 1.5 eV": 0.09}, "shares_at_the_fermi_level_percent": {"O 2p": 83, "Fe 3d": 12, "Ti 3d": 1, "Sr 4d": 1, "the rest": 3}, "states_at_the_fermi_level_per_eV_per_atom_of_its_element": {"Sr 4d": 0.002, "Fe 3d": 0.064, "Ti 3d": 0.014, "O 2p": 0.1}}, "structure": {"cell": {"a": 5.475, "c": 6.697}, "sites": [["Sr", "1a", 0, 0, 0], ["Sr", "2d", "1/3", "2/3", 0.3313], ["Fe", "2d", "1/3", "2/3", 0.8332], ["Ti", "1b", 0, 0, 0.5], ["O", "3e", 0.5, 0, 0], ["O", "6i", 0.1674, 0.8326, 0.6681]], "relaxed_in": "r²SCAN+U (U = 2.5 eV on Fe and 1.4 eV on Ti)", "starting_structure": "a calculated one from the Alexandria database"}, "ground_state": {"method": "r²SCAN+U", "program": "our DFT code", "energy_above_hull_meV_per_atom": 14, "magnetic_order": "ferromagnetic"}, "notes_on_the_results": {"notes": ["Within 1.5 eV of the Fermi level the density of states, per eV and atom and averaged over about 0.1 eV, is highest (1.19) at −1.30 eV. It stays above half of that from −2.28 to −0.48 eV, which reaches beyond those 1.5 eV. Within 1.5 eV of the Fermi level it is lowest (0.028) at +0.15 eV.", "The remaining notes are on the crystal's structure and ground state.", "The Fe ions lie on a symmetry axis and, by a rough count from the net moment, may have their d level partly filled, and no run started from a Jahn–Teller distortion that alternates from ion to ion. So r²SCAN+U could have missed a gap that needs such a distortion, or an order of the orbitals or charges.", "The electrons with a U may settle in several states, and this is the lowest that a search found in this cell.", "The crystal comes out as a metal with its U, which suits insulators: a U favours moments, and an order of charges or orbitals that would open a gap can be missed."]}, "run_times": {"this_property": ["Our DFT code, r²SCAN+U single point with density of states, 2 runs (15 atoms, 384 k-points, 1,960-point k-mesh for the density of states, spin-polarised): 53 to 61 s each on 16 vCPUs (AMD EPYC).", "Of these, the runs added for the analysis of the shells (methods run: r²SCAN+U) used 16 vCPU-minutes.", "Of these, the runs added for the analysis of the Fermi level (methods run: r²SCAN+U) used 14 vCPU-minutes.", "A calculation may also rest on runs that weren't added for it."]}}